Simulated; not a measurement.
{"formula": "CsK(ClO4)2", "space_group": "R-3m", "property": "Seebeck coefficient against doping and temperature", "of": {"carriers": "electrons"}, "method": {"name": "Boltzmann equation at a constant relaxation time, on HSE06's bands with spin–orbit coupling, as our own script fitted them to its levels and r²SCAN's", "program": "The DFT code and BoltzTraP2 26.3.1", "known_error": "In our only tests with gaps over 1 eV in r²SCAN, on three oxides and TiCoSb, whose gaps reach 2.2 eV, it fell short of all 14 measured coefficients, typically by a third."}, "notes": ["BoltzTraP2 interpolated the bands from 66 k-points that symmetry leaves distinct, and misses further points near the edges by about 1 meV.", "Each mass is that of one parabolic band with as many electrons and the same conductivity or Seebeck coefficient.", "The values without an axis are for grains of all orientations side by side.", "While one sign of carrier conducts, the coefficient depends on how the relaxation time changes with energy, and not on its length. The second set of values has scattering in proportion to the density of states, which in doped crystals missed measurements by more, nearly always falling short, and sometimes had the wrong sign.", "The highest power factor is sought among the dopings of 10¹⁷ to 10²¹ per cm³ that give the coefficient the carriers' own sign, and leave the Fermi level within 0.5 eV of the gap.", "Doping only moves the Fermi level in the static crystal's bands, which is crude at 10²¹ per cm³. Phonon drag and polarons are left out, and whether the crystal can be so doped or so heated isn't calculated.", "The remaining notes are on the crystal's structure and ground state.", "The gap in r²SCAN is typically 20 to 30% too narrow, by our tests."], "caution": "Some of these results are doubtful; see the notes after them.", "structure": {"cell": {"a": 5.724, "c": 21.769}, "sites": [["Cs", "3a", 0, 0, 0], ["K", "3b", 0, 0, 0.5], ["Cl", "6c", 0, 0, 0.2342], ["O", "6c", 0, 0, 0.1678], ["O", "18h", 0.1377, 0.8623, 0.2569]], "relaxed_in": "r²SCAN", "starting_structure": "a calculated one from the Materials Project"}, "values": {"net_doping_per_cm3": [1e+18, 1e+19, 1e+20, 1e+21], "seebeck_coefficient_microvolt_per_K": {"300 K": [-413, -222, -72, null], "600 K": [-503, -307, -130, null], "900 K": [-556, -359, -174, null]}, "seebeck_coefficient_with_scattering_by_density_of_states_microvolt_per_K": {"300 K": [-364, -178, -48, null], "600 K": [-455, -260, -93, null], "900 K": [-506, -310, -130, null]}, "seebeck_coefficient_by_axis_microvolt_per_K": {"a": {"300 K": [-414, -222, -73, null], "600 K": [-503, -307, -131, null], "900 K": [-557, -360, -174, null]}, "c": {"300 K": [-412, -221, -72, null], "600 K": [-502, -306, -130, null], "900 K": [-555, -358, -172, null]}}, "conductivity_over_relaxation_time_1e18_per_ohm_m_s": {"300 K": [0.052, 0.52, 5.0, null], "600 K": [0.051, 0.51, 4.9, null], "900 K": [0.049, 0.49, 4.8, null]}, "conductivity_over_relaxation_time_by_axis_1e18_per_ohm_m_s": {"a": {"300 K": [0.052, 0.51, 5.0, null], "600 K": [0.051, 0.5, 4.9, null], "900 K": [0.049, 0.49, 4.8, null]}, "c": {"300 K": [0.052, 0.52, 5.1, null], "600 K": [0.051, 0.51, 4.9, null], "900 K": [0.049, 0.49, 4.8, null]}}, "fermi_level_above_the_conduction_band_bottom_eV": {"300 K": [-0.06, 0.01, 0.14, null], "600 K": [-0.17, -0.05, 0.12, null], "900 K": [-0.31, -0.12, 0.1, null]}, "conductivity_mass_in_electron_masses": {"300 K": [0.54, 0.55, 0.56, null], "600 K": [0.56, 0.56, 0.57, null], "900 K": [0.57, 0.57, 0.59, null]}, "seebeck_mass_in_electron_masses": {"300 K": [0.54, 0.54, 0.54, null], "600 K": [0.54, 0.54, 0.54, null], "900 K": [0.54, 0.54, 0.55, null]}, "highest_power_factor_over_relaxation_time_1e10_W_per_m_K2_s": {"300 K": 3.1, "600 K": 8.4, "900 K": 15}, "doping_at_that_power_factor_per_cm3": {"300 K": 4e+19, "600 K": 9e+19, "900 K": 2e+20}, "seebeck_coefficient_at_that_power_factor_microvolt_per_K": {"300 K": -130, "600 K": -135, "900 K": -134}, "gap_of_these_bands_eV": 7.87}, "ground_state": {"method": "r²SCAN", "program": "dft", "energy_above_hull_meV_per_atom": 21, "magnetic_order": "none"}, "notes_on_the_results": {"notes": ["The bands are r²SCAN's, corrected by a fit to HSE06's own levels at 45 k-points. Near the edges the fit misses a point that is left out of it by about 1 meV, on average.", "The bands have a gap of 7.87 eV, against a gap of 6.68 eV in r²SCAN with spin–orbit coupling.", "Within 0.3 eV of their bottom, the conduction bands have minima at Γ (one valley).", "A null Seebeck coefficient at one doping is where the Fermi level would lie over 0.5 eV beyond the gap, which wasn't calculated."]}, "run_times": {"this_property": ["r²SCAN+SOC single point with band energies, 5 runs (12 atoms, 4×4×4 k-mesh): from 6 s (bands at 12 k-points) to 18 s (bands at 28 k-points) on 16 vCPUs (AMD EPYC), summing to 52 s.", "Gaussian-process model of a hybrid's correction to the bands, 3 runs: 1 to 2 s each on 4 vCPUs (AMD EPYC), summing to 5 s.", "HSE06+SOC single point with band energies, 2 runs (12 atoms, 25 k-points, light settings): 69 s (bands at 18 k-points) and 2.5 min (bands at 22 k-points) on 16 vCPUs (AMD EPYC).", "BoltzTraP2, band interpolation and Boltzmann transport (12 atoms, 8 bands, 66 irreducible k-points): 5 s on 4 vCPUs (AMD EPYC).", "BoltzTraP2, band interpolation and search for valleys (12 atoms, 8 bands, 66 irreducible k-points): 4 s on 4 vCPUs (AMD EPYC).", "Together these used 73 vCPU-minutes."]}}